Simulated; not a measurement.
{"material": "LaI", "space_group": "P6_3/mmc (194)", "method": "Plane-wave PAW DFT in our DFT code, on a perfect, fully ordered crystal, which may really be disordered, or stable only at another pressure or temperature. The main method, r²SCAN, relaxed it at 0 K within its space group, and searched its primitive cell for a lower electronic or magnetic state. Its Fermi surface is in r²SCAN, PBEsol, LAK (the meta-GGA of Lebeda, Aschebrock and Kümmel), HSE06 and r²SCAN with spin–orbit coupling, all from that structure and any moments, with no further search. Spin–orbit coupling is left out unless it's named. The interpolated bands were cut into sheets at a row of energies, for a thermal mean at 295 K, and Chambers's formula was summed over the electrons' semiclassical orbits on them, without magnetic breakdown. Except in any section on phonons, the scattering isn't calculated. Every state is assumed to have either the same mean free path λ or the same relaxation time, whose size then cancels from the weak-field Hall coefficient. In r²SCAN with spin–orbit coupling the sheets are the program's coarser ones, since the run with the usual ones failed. The Hall tensors for assumed scattering in r²SCAN with spin–orbit coupling, at 295 K, and any bands' parts of them, come instead from further runs, in which our own code summed the weak-field limit of Chambers's formula over the sheets' triangles, with no orbits. Those sheets were cut at the usual accuracy, though in r²SCAN with spin–orbit coupling without the program's optional refinement.", "definitions": "The Hall tensor R is that of E = (R B) × J, and is negative for electrons. Its mean is a third of its trace. The Hall density is 1/|eR|, from that mean, and counts the carriers only for a single round pocket. ρλ is the resistivity times an equal path, and its mean is that of the mean conductivity. The Hall mobility is the size of the mean R over the mean resistivity, so in an anisotropic metal it mixes directions. It's left out where the anisotropy is extreme, or puts it above the mobility for every choice of axes. The ballistic conductance is per area of the named plane. x lies along a, y in the plane of a and b, and z at right angles to both.", "tests": "Our tests, as shares of a Hall tensor's largest component (or of 0.5e-10 m³/C, if that is more), for assumed scattering: in the main method, finer meshes and sheets moved about 4,000 metals' tensors at 0 K by a median 0.3%, about one in 100 by over 10%, and the worst by 56%. Our own sum over the triangles stands in for the orbits where the usual sheets failed, where ρλ differs over tenfold between directions, or where the tensors at 0 and 295 K lie very far apart. In PBEsol, VASP with BoltzTraP2 repeated 131 cells of up to 8 atoms within a median 2.5% for equal paths and 5% for equal times, though a tenth were over about 20% off, and the worst 73%. The finer settings moved the mean transverse magnetoresistance at 100 T nm by a median 0.3% of itself and up to 20%, where it's over 0.001%. HSE06's k-mesh is twice as coarse as the others', and neither it nor the phonons' meshes were tested.", "lab_check": "Our Hall coefficients missed their lab check, which was fixed beforehand for equal paths. In 15 nonmagnetic compounds at room temperature, two of them silicides and none an aluminide, the main method's differed from the measured ones by a median 59%, with one sign wrong, and 5 of 14 elements' signs were wrong too. For equal times the compounds' differed by 57%, with no sign wrong. With the phonons' own scattering they differed by 39%, with no sign wrong, in the 14 that gave a value. Most of the measurements are of films or were read off figures, and three doubtful ones were left out. Other studies of three of our worst misses, which we looked for only afterwards, differ from those used by up to tenfold and lie nearer to ours, so these figures may overstate our errors up to twofold.", "doubts": ["Dispersion may matter to its structure, and was left out, so any weakly bound layers or chains may lie too far apart.", "Some of these results are doubtful; see the notes after them."], "with_the_phonons'_scattering": {"method": "The linearised Boltzmann equation was solved at 295 K, at each functional's own 0 K lattice and without spin–orbit coupling, with harmonic phonons and their couplings from density-functional perturbation theory. It leaves out thermal expansion, anharmonicity, defects and all other scattering. The mean free path is ρλ over the resistivity, averaged over three axes.", "by_method": {"r²SCAN": {"Hall_coefficient_1e-10_m3_C": {"field along a": -17.5, "field along c": -17.1, "mean": -17.4}, "resistivity_uohm_cm": {"along a": 26.1, "along c": 137.0, "mean": 35.8}, "mean_free_path_nm": 8.88, "Hall_mobility_cm2_V_s": 49.0, "cell_lengths_A": [3.977, 3.977, 9.793]}, "PBEsol": {"Hall_coefficient_1e-10_m3_C": {"field along a": -8.12, "field along c": -13.4, "mean": -9.88}, "resistivity_uohm_cm": {"along a": 20.1, "along c": 59.9, "mean": 25.8}, "mean_free_path_nm": 9.5, "Hall_mobility_cm2_V_s": 38.0, "cell_lengths_A": [3.912, 3.912, 9.448]}, "RPBE": {"Hall_coefficient_1e-10_m3_C": {"field along a": -13.1, "field along c": -15.4, "mean": -13.8}, "resistivity_uohm_cm": {"along a": 28.9, "along c": 131.0, "mean": 39.0}, "mean_free_path_nm": 7.85, "Hall_mobility_cm2_V_s": 35.0, "cell_lengths_A": [4.023, 4.023, 9.897]}}, "the_resistivity's_lab_check": "This method missed its lab check. At room temperature the main method differed from the measured phonon-limited resistivities of 10 compounds by a factor of 1.6 on average (7 too low). Studies of one compound can differ by 70%. It differed from 16 less certain values, most of which include defects' resistance, by a factor of 1.9 on average (15 too low)."}, "Hall_coefficient_at_295_K_for_assumed_scattering_1e-10_m3_C": {"r²SCAN": {"equal_mean_free_paths": {"field along a": -6.93, "field along c": -6.28, "mean": -6.71}, "equal_relaxation_times": {"field along a": -17.5, "field along c": -16.5, "mean": -17.1}}, "PBEsol": {"equal_mean_free_paths": {"field along a": -2.6, "field along c": -8.85, "mean": -4.68}, "equal_relaxation_times": {"field along a": -10.7, "field along c": -15.4, "mean": -12.3}}, "LAK": {"equal_mean_free_paths": {"field along a": -7.14, "field along c": -8.18, "mean": -7.49}, "equal_relaxation_times": {"field along a": -19.8, "field along c": -19.5, "mean": -19.7}}, "HSE06": {"equal_mean_free_paths": {"field along a": -5.23, "field along c": -22.4, "mean": -11.0}, "equal_relaxation_times": {"field along a": -22.5, "field along c": -26.4, "mean": -23.8}}, "r²SCAN with spin–orbit coupling": {"equal_mean_free_paths": {"field along a": -9.03, "field along c": -8.76, "mean": -8.94}, "equal_relaxation_times": {"field along a": -17.9, "field along c": -17.9, "mean": -17.9}}}, "its_mean_for_equal_paths": {"sign": "All 5 methods with a value have it negative, though they share that assumption.", "range_across_methods_1e-10_m3_C": 6.32, "as_percent_of_their_mean_size": 81.0}, "from_that_mean": {"r²SCAN": {"sign": "as of electrons", "Hall_density_1e22_per_cm3": 0.93, "Hall_density_per_atom": 0.312, "Hall_mobility_for_each_nm_of_path_cm2_V_s": 1.96}, "PBEsol": {"sign": "as of electrons", "Hall_density_1e22_per_cm3": 1.33, "Hall_density_per_atom": 0.447, "Hall_mobility_for_each_nm_of_path_cm2_V_s": 1.5}, "LAK": {"sign": "as of electrons", "Hall_density_1e22_per_cm3": 0.834, "Hall_density_per_atom": 0.28, "Hall_mobility_for_each_nm_of_path_cm2_V_s": 2.04}, "HSE06": {"sign": "as of electrons", "Hall_density_1e22_per_cm3": 0.57, "Hall_density_per_atom": 0.191, "Hall_mobility_for_each_nm_of_path_cm2_V_s": 2.55}, "r²SCAN with spin–orbit coupling": {"sign": "as of electrons", "Hall_density_1e22_per_cm3": 0.698, "Hall_density_per_atom": 0.234, "Hall_mobility_for_each_nm_of_path_cm2_V_s": 2.53}}, "by_band_in_r²SCAN_for_equal_paths": {"about": "The bands near the Fermi level, upwards in energy, but for those with next to no part. Two that a screw axis sticks together on a face of the zone count as one.", "bands": [{"percent_of_the_conductivity": 43.2, "part_of_the_mean_Hall_coefficient_1e-10_m3_C": 21.0}, {"percent_of_the_conductivity": 56.8, "part_of_the_mean_Hall_coefficient_1e-10_m3_C": -27.7}]}, "magnetoresistance": {"about": "The rise of the resistivity in a field, in % and to no finer than 0.001, for equal paths. It depends only on the field times the path. A mean is over fields and currents along x, y and z. These values have no lab check.", "transverse_mean": {"r²SCAN": {"100 T nm": 3.6, "1000 T nm": 130.0}, "PBEsol": {"100 T nm": 3.2, "1000 T nm": 120.0}, "LAK": {"100 T nm": 3.8, "1000 T nm": 140.0}, "HSE06": {"100 T nm": 4.5, "1000 T nm": 170.0}, "r²SCAN with spin–orbit coupling": {"100 T nm": 4.0, "1000 T nm": 150.0}}, "longitudinal_mean": {"r²SCAN": {"100 T nm": 1.2, "1000 T nm": 19.0}, "PBEsol": {"100 T nm": 0.99, "1000 T nm": 18.0}, "LAK": {"100 T nm": 1.3, "1000 T nm": 20.0}, "HSE06": {"100 T nm": 1.6, "1000 T nm": 26.0}, "r²SCAN with spin–orbit coupling": {"100 T nm": 1.1, "1000 T nm": 17.0}}, "in_r²SCAN_at_100_T_nm": {"field along x": {"current along x": 0.88, "current along y": 2.2, "current along z": 2.9}, "field along y": {"current along x": 2.2, "current along y": 0.8, "current along z": 2.9}, "field along z": {"current along x": 5.6, "current along y": 5.6, "current along z": 1.8}}}, "Fermi_surface": {"r²SCAN": {"rho_lambda_1e-16_ohm_m2": {"along a": 26.1, "along c": 92.1, "mean": 34.3}, "mean_speed_1e5_m_s": 4.78, "ballistic_conductance_1e15_S_m2": {"(0001)": 0.117, "(10-10)": 0.256, "(11-20)": 0.26, "(10-11)": 0.245}}, "PBEsol": {"rho_lambda_1e-16_ohm_m2": {"along a": 24.9, "along c": 64.4, "mean": 31.3}, "mean_speed_1e5_m_s": 4.34, "ballistic_conductance_1e15_S_m2": {"(0001)": 0.147, "(10-10)": 0.272, "(11-20)": 0.278, "(10-11)": 0.263}}, "LAK": {"rho_lambda_1e-16_ohm_m2": {"along a": 27.9, "along c": 100.0, "mean": 36.8}, "mean_speed_1e5_m_s": 4.94, "ballistic_conductance_1e15_S_m2": {"(0001)": 0.109, "(10-10)": 0.239, "(11-20)": 0.243, "(10-11)": 0.229}}, "HSE06": {"rho_lambda_1e-16_ohm_m2": {"along a": 35.0, "along c": 78.6, "mean": 42.9}, "mean_speed_1e5_m_s": 5.88, "ballistic_conductance_1e15_S_m2": {"(0001)": 0.118, "(10-10)": 0.197, "(11-20)": 0.199, "(10-11)": 0.19}}, "r²SCAN with spin–orbit coupling": {"rho_lambda_1e-16_ohm_m2": {"along a": 26.5, "along c": 104.0, "mean": 35.3}, "mean_speed_1e5_m_s": 4.78, "ballistic_conductance_1e15_S_m2": {"(0001)": 0.106, "(10-10)": 0.25, "(11-20)": 0.255, "(10-11)": 0.239}}}, "at_0_K": {"Hall_coefficient_1e-10_m3_C": {"r²SCAN": {"equal_mean_free_paths": {"field along a": -8.59, "field along c": -3.71, "mean": -6.96}, "equal_relaxation_times": {"field along a": -19.6, "field along c": -17.4, "mean": -18.9}}, "HSE06": {"equal_mean_free_paths": {"field along a": -7.81, "field along c": -25.7, "mean": -13.8}, "equal_relaxation_times": {"field along a": -25.4, "field along c": -28.1, "mean": -26.3}}}, "largest_change_of_a_component_with_finer_meshes_and_sheets_in_r²SCAN": {"equal_mean_free_paths": {"1e-10_m3_C": 0.006, "percent_of_the_largest_component": 0.1}, "equal_relaxation_times": {"1e-10_m3_C": 0.021, "percent_of_the_largest_component": 0.1}}}, "copper_calculated_likewise": {"Hall_coefficient_at_295_K_1e-10_m3_C": {"with_the_phonons'_scattering": {"r²SCAN": -0.399, "PBEsol": -0.389, "RPBE": -0.477}, "equal_mean_free_paths": {"r²SCAN": -0.357, "PBEsol": -0.358, "LAK": -0.35, "HSE06": -0.375}, "equal_relaxation_times": {"r²SCAN": -0.452, "PBEsol": -0.453, "LAK": -0.444, "HSE06": -0.472}}, "transverse_magnetoresistance_at_100_T_nm_percent": {"r²SCAN": 0.027, "PBEsol": 0.027, "LAK": 0.027, "HSE06": 0.028}}, "structure_in_r²SCAN": {"conventional_cell": {"lengths_A": [3.9772, 3.9772, 9.7932], "angles_deg": [90.0, 90.0, 120.0]}, "primitive_vectors_A": [[3.9772, 0.0, 0.0], [-1.9886, 3.4443, 0.0], [0.0, 0.0, 9.7932]], "fractional_sites": [["La", 0.0, 0.0, 0.0], ["La", 0.0, 0.0, 0.5], ["I", 0.3333, 0.6667, 0.25], ["I", 0.6667, 0.3333, 0.75]]}, "notes_on_the_results": {"doubts": ["In r²SCAN the search found a spin-polarised state 11 meV an atom lower, with next to no net moment on any atom. It wasn't taken, so the values are those of the state without spin. r²SCAN tends to overstate metals' magnetism, so the real crystal may have no such state. That lower state has a gap of 0.12 eV on its k-mesh.", "In r²SCAN its bands' parts of the mean Hall coefficient for equal paths nearly cancel, so unequal scattering could change even its sign.", "In r²SCAN its ρλ differs 3.5-fold between directions, so a polycrystal's Hall coefficient can lie far from this mean."]}, "run_times": ["r²SCAN relaxation of the crystal, with a search for lower electronic states, in our DFT code (4 atoms): 118 s on 32 vCPUs (AMD EPYC).", "r²SCAN Fermi sheets at 0 K, with their orbits in a magnetic field, in our DFT code, 2 runs (4 atoms): 19 to 31 s each on 16 vCPUs (AMD EPYC).", "r²SCAN Fermi sheets at 295 K, with their orbits in a magnetic field, in our DFT code (4 atoms): 193 s on 16 vCPUs (Intel Xeon).", "PBEsol Fermi sheets at 295 K, with their orbits in a magnetic field, in our DFT code (4 atoms): 94 s on 16 vCPUs (Intel Xeon).", "LAK Fermi sheets at 295 K, with their orbits in a magnetic field, in our DFT code (4 atoms): 96 s on 16 vCPUs (Intel Xeon).", "HSE06 Fermi sheets at 295 K, with their orbits in a magnetic field, in our DFT code (4 atoms): 97 s on 16 vCPUs (AMD EPYC).", "HSE06 Fermi sheets at 0 K, with their orbits in a magnetic field, in our DFT code (4 atoms): 58 s on 16 vCPUs (Intel Xeon).", "r²SCAN with spin–orbit coupling Fermi sheets at 295 K, with their orbits in a magnetic field, in our DFT code, in which at least one calculation stopped for want of memory: 82 s on 16 vCPUs (Intel Xeon).", "r²SCAN with spin–orbit coupling Fermi sheets at 295 K, with their orbits in a magnetic field, in our DFT code (4 atoms): 34 s on 16 vCPUs (AMD EPYC).", "r²SCAN phonons and their Hall coefficient, in our DFT code (4 atoms): 781 s on 32 vCPUs (AMD EPYC).", "PBEsol relaxation of the crystal, with a search for lower electronic states, in our DFT code (4 atoms): 36 s on 32 vCPUs (AMD EPYC).", "PBEsol phonons and their Hall coefficient, in our DFT code (4 atoms): 1,026 s on 32 vCPUs (AMD EPYC 9755).", "RPBE relaxation of the crystal, with a search for lower electronic states, in our DFT code (4 atoms): 24 s on 32 vCPUs (AMD EPYC).", "RPBE phonons and their Hall coefficient, in our DFT code (4 atoms): 1,145 s on 32 vCPUs (AMD EPYC 9755).", "r²SCAN with spin–orbit coupling Fermi sheets at 295 K, for the sum over their triangles, in our DFT code (4 atoms): 119 s on 16 vCPUs (Intel Xeon)."]}